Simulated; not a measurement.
{"formula": "MgRh", "space_group": "Pm-3m", "property": "shifts of the vibrations at Γ with pressure", "method": {"name": "harmonic modes at Γ, from force constants by perturbation theory in r²SCAN, in cells with 2% less and more volume, with the shape and atoms relaxed", "program": "The DFT code, with our own scripts for the modes and their slopes", "known_error": "In our only test on a metal, Sb, the slope was nearly twice the measured one, while in 14 insulators without moments, half of 62 measured slopes, all under 10 cm⁻¹ per GPa, were met within 0.4."}, "notes": ["A Grüneisen parameter is −d ln ν/d ln V, and a slope is that times the frequency over the bulk modulus, both at zero pressure and 0 K.", "In our tests on 20 non-magnetic metals in r²SCAN, 1.5 times the k-points along each axis changed the highest line's Grüneisen parameter by 3% or less in 18, and by 10 and 14% in the other two.", "In our tests, two codes' Grüneisen parameters differed by up to 0.15 for lines above 170 cm⁻¹, and mostly by up to 0.4 for those from 90 to 150, and none under 90 was compared.", "The k-points can move a metal's low modes far: in our tests a denser mesh raised one by half in one metal, and made a large imaginary one real in another."], "caution": "Some of these results are doubtful; see the notes after them.", "structure": {"cell": {"a": 3.09}, "sites": [["Mg", "1a", 0, 0, 0], ["Rh", "1b", 0.5, 0.5, 0.5]], "relaxed_in": "r²SCAN", "starting_structure": "a measured one from the Crystallography Open Database"}, "values": {"highest_mode_slope_cm-1_per_GPa": 3.8, "highest_mode_gruneisen_parameter": 1.7, "least_gruneisen_parameter_of_modes_from_50_cm-1": 1.7, "modes": [{"frequency_cm-1": 283, "symmetry": "T1u", "allowed_in": "infrared", "gruneisen_parameter": 1.7, "slope_cm-1_per_GPa": 3.8, "kinetic_energy_and_motion": "Mg 81%, Rh 19%"}], "bulk_modulus_GPa": 128}, "ground_state": {"method": "r²SCAN", "program": "dft", "energy_above_hull_meV_per_atom": 0, "magnetic_order": "none"}, "notes_on_the_results": {"notes": ["If it's really a metal, free electrons largely hide the infrared lines.", "A separate calculation of its harmonic spectrum, by frozen waves, found no imaginary mode at its own wavevectors."]}, "run_times": {"this_property": ["r²SCAN relaxation in a fixed cell, 3 runs (2 atoms, 6,750 k-points, 1 step): 7 to 8 s each on 4 vCPUs (AMD EPYC), summing to 22 s.", "r²SCAN DFPT Γ-point phonons with their ground state, 3 runs (2 atoms, 6,912 k-points): 26 to 37 s each on 16 vCPUs (AMD EPYC), summing to 92 s.", "Together these used 26 vCPU-minutes."]}}